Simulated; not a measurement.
{"property": "core-level binding energies and their shifts (XPS)", "surface": "amorphous SiO₂ with 4.1 OH per nm²", "species": "What this step leaves on the surface.", "step": "Co-reactant's ligand exchange, on amorphous SiO₂ with 4.1 OH per nm²: first SiH₂I₂ binds at O–H and loses I as HI; and in this step H₂O replaces the grafted group's I with OH, releasing HI", "equation": "O–SiH₂I* + H₂O → O–SiH₂(OH)* + HI", "notation": "A star marks what is bound to the surface. The atoms before a grafted atom count the surface's hydrogens that its ligands have taken, and it may be bonded to more.", "molecules": ["SiH₂I₂, diiodosilane", "H₂O, water", "HI, hydrogen iodide"], "structure_from": "r²SCAN+rVV10 in our DFT code relaxed it, after a search with a learned potential. In that functional the step's energy is -0.30 eV, where a negative one is downhill. That doesn't show that the step occurs, and the product may have lower forms.", "series": ["Core levels after a step on several surfaces: first SiH₂I₂ binds at X–H and loses I as HI; and in this step H₂O replaces the grafted group's I with OH, releasing HI, changing the surface", "Core levels after a step on amorphous SiO₂ with 4.1 OH per nm²: first SiH₂L₂ binds at O–H and loses L as HL; and in this step H₂O replaces the grafted group's L with OH, releasing HL, changing the ligand L", "Core levels after a step on amorphous SiO₂ with 4.1 OH per nm²: first a precursor of Si binds at O–H and loses I as HI; and in this step H₂O replaces the grafted group's I with OH, releasing HI, changing the rest of the precursor"], "slab": "The slab was cut from a glass that the learned potential PET-MAD-S 1.6 quenched from the melt, and that r²SCAN+rVV10 relaxed to zero stress. Its lower part is held, and the cut bonds there are capped with H or OH. That potential chose which silanols to condense, and annealed the top, and r²SCAN+rVV10 then chose among several forms. Here its cell has 61 O, 30 Si and 14 H in all, on 1.45 nm², which makes 0.69 of the added species per nm². This is one patch of 1.5 nm² of one glass, whose sites differ from each other and from other patches'. It has strained small rings, and hollows about 5 Å deep. The clean face is metastable, as a rearranged form of a slab of 101 atoms lies about 1.6 eV lower in r²SCAN+rVV10.", "definition": "A binding energy is the energy that takes one electron out of that atom's core shell, with the other electrons relaxed and the nuclei held, as in the main line of an X-ray photoelectron spectrum (XPS). It counts from the clean face's vacuum level, with the substrate's own lines held where they are on the clean face, as spectra are aligned in practice. A measured spectrum counts from the sample's Fermi level, and so lies several eV lower, so it's the distances between the lines here, the substrate's included, that compare with one. A shift is this line less the other, so that a positive one is a higher binding energy. Its initial-state part is the change in the depth of the shell's Kohn–Sham level without a hole, and its final-state part is the rest, which is negative where the hole is better screened. Satellites, multiplets and vibrations are left out.", "method": "Plane-wave PAW DFT in VASP 6.6.1, in r²SCAN, HSE06 and PBEsol, all on that one structure, with a cutoff of 450 eV, real-space projectors, Gaussian smearing of 0.05 eV, the Γ point, and the Coulomb kernel cut off across the vacuum. The PAW files are O, Si_GW and H. Each energy is the difference of two self-consistent total energies, with and without the hole (ΔSCF). The hole is spherical and has no spin, and the rest of the core is frozen. The runs have no spin. The electron leaves the slab. Our own classical correction turns the thin slab, with a hole in every cell, into a thick solid with one hole. It treats the hole as a charge in a layered dielectric (after Komsa and Pasquarello, Phys. Rev. Lett. 110, 095505, 2013), whose permittivity is the slab's own answer to a field in r²SCAN. With a hole the bands' fillings are held, with few or no empty bands, so VASP's warnings of too few bands and of their order are expected. The energy is minimised until a step gains under 3 meV, or for at most 16 steps (twice, if those still gain over 30), in PBEsol from the ground state's orbitals, and then in each other functional from the last one's. That aims at the state which grows out of the ground state, though where the hole pulls an empty level down, electrons can drift into it. Charges are Bader's, from critic2, and count the hole's own. They're only a rough guide to a shift, since a hole makes its atom's basin swell, and the border between two atoms of one element moves easily. So a species' gain of Bader electrons overstates what the hole draws from the slab, most of all where its atom is bonded to the surface. A bond here is a distance within about 0.4 Å of the sum of two covalent radii. For H that is 0.3 Å, so a line's fragment may be named without an H that bridges to the surface.", "scale": "The calculation gives only differences, so each functional is made to match one measured line of each element, which no shift depends on: Si 2p3/2 at 107.1 eV in SiH4 gas (our estimate from the 107.3 eV that Ozaki et al., 2016 give for Si 2p, which we take for the doublet's centre); O 1s at 539.9 eV in H2O gas (as given by Ozaki et al., 2016).", "known_errors": "Our lab check was on OH, water and small molecules on oxides, half of them on TiO₂. r²SCAN missed 14 measured shifts between two lines of one element in one sample by 0.30 eV on average, or 11% of their mean size (HSE06 by 0.31 eV and PBEsol by 0.29 eV), and by 1.1 at most, and had the right sign in 14 of the 14 of 0.2 eV or more. It missed 4 distances between lines of unlike elements by 0.34 eV on average, or 0.16% (HSE06 by 0.26 eV and PBEsol by 0.53 eV), and by 0.5 at most. That met our own marks. It had no case like this one, with such a species on this sort of substrate, so these values' errors may be larger. On the molecules by which we chose the PAW files, r²SCAN's shifts differed on average from those of all-electron PySCF, whose whole core relaxes, by 0.18 eV for Si (7%; 6 molecules; 0.11 eV in the final-state part alone) and 0.03 eV for O (2%; 8 molecules; 0.05 eV in the final-state part alone). In tests on a few insulators and semiconductors, a line moved by 0.03 eV on average and 0.16 at most with the holes twice as far apart, at the same coverage (21 holes, in PBEsol); by 0.03 eV on average and 0.10 at most with a thicker slab (9 holes, in PBEsol); by 0.01 eV on average and 0.08 at most with a finer k-mesh (15 holes, in PBEsol); by 0.03 eV on average and 0.13 at most with a cutoff of 600 eV and exact projectors (9 holes, in r²SCAN). Between our thin slabs of one compound, the distance of the substrate's own lines from each other varies by up to about 0.4 eV (0.7 in SrTiO₃). No shift of a surface species from a free molecule was checked against measurements, and such a one also has the error of the face's vacuum level. The lines are for this coverage, and include the field of the species in the other cells. In three PBEsol tests outside metals, a quarter of the coverage moved a line by 0.14 to 0.37 eV, or 14 to 27% of the species' change to the vacuum level. A line also depends on its structure: bonds 0.02 Å shorter moved one molecule's Hf 4f by 0.22 eV.", "substrate": {"about": "Its own lines are of a hole on one atom near the clean slab's middle, which is only 5 Å under its outermost atoms, moved by their initial-state shifts to the mean of that element's atoms there.", "binding_energy_eV": {"Si 2p3/2": {"r²SCAN": 108.86, "HSE06": 108.91, "PBEsol": 108.59}, "O 1s": {"r²SCAN": 538.2, "HSE06": 538.17, "PBEsol": 538.16}}, "standard_deviation_of_those_atoms'_levels_in_r²SCAN_eV": {"Si": 0.18, "O": 0.16}, "electronic_permittivity_in_the_slab's_middle_in_r²SCAN": 2.3, "change_of_the_vacuum_level_from_the_clean_face's_in_r²SCAN_eV": -0.1}, "lines": [{"line": "Si 2p3/2", "atom": "Si1", "which_is": "Si in H3OSi, bonded to 2 H and O, and to O of the surface", "atoms_like_it_with_itself": 1, "bond_lengths_ang": {"H": [1.47, 1.48], "O": [1.64], "surface O": [1.64]}, "height_over_the_clean_face's_outermost_heavy_atom_ang": 0.9, "binding_energy_eV": {"r²SCAN": 107.9, "HSE06": 107.93, "PBEsol": 107.76}, "shifts": [{"from": "the substrate's own line", "eV": {"r²SCAN": -0.96, "HSE06": -0.98, "PBEsol": -0.83}, "initial-state_part_in_r²SCAN_eV": -1.28, "final-state_part_in_r²SCAN_eV": 0.32}, {"from": "free SiH2I2's Si bonded to 2 H and 2 I", "eV": {"r²SCAN": -0.13, "HSE06": -0.14, "PBEsol": -0.21}, "initial-state_part_in_r²SCAN_eV": -0.57, "final-state_part_in_r²SCAN_eV": 0.44}], "in_r²SCAN": {"bader_charge_without_and_with_the_hole_e": [2.94, 2.63], "species'_gain_of_bader_electrons_with_the_hole": 0.24, "correction_for_the_hole's_images_already_included_eV": 2.45}}, {"line": "O 1s", "atom": "O2", "which_is": "O in H3OSi, bonded to H and Si", "atoms_like_it_with_itself": 1, "bond_lengths_ang": {"H": [0.98], "Si": [1.64]}, "hydrogen_bonds": ["accepted from O, 1.76 Å from the H", "donated to O, 1.78 Å from the H"], "height_over_the_clean_face's_outermost_heavy_atom_ang": 0.6, "binding_energy_eV": {"r²SCAN": 538.38, "HSE06": 538.34, "PBEsol": 538.35}, "shifts": [{"from": "the substrate's own line", "eV": {"r²SCAN": 0.17, "HSE06": 0.17, "PBEsol": 0.19}, "initial-state_part_in_r²SCAN_eV": -0.23, "final-state_part_in_r²SCAN_eV": 0.4}, {"from": "free H2O's O bonded to 2 H", "eV": {"r²SCAN": -1.52, "HSE06": -1.56, "PBEsol": -1.55}, "initial-state_part_in_r²SCAN_eV": 0.62, "final-state_part_in_r²SCAN_eV": -2.14}], "in_r²SCAN": {"bader_charge_without_and_with_the_hole_e": [-1.5, -0.91], "species'_gain_of_bader_electrons_with_the_hole": 0.16, "correction_for_the_hole's_images_already_included_eV": 2.42}}, {"line": "O 1s", "atom": "O3", "which_is": "surface O bonded to Si, and to Si of the species", "atoms_like_it_with_itself": 1, "bond_lengths_ang": {"Si": [1.61], "species Si": [1.64]}, "height_over_the_clean_face's_outermost_heavy_atom_ang": -0.4, "binding_energy_eV": {"r²SCAN": 538.14, "HSE06": 538.11, "PBEsol": 538.13}, "shifts": [{"from": "the substrate's own line", "eV": {"r²SCAN": -0.06, "HSE06": -0.06, "PBEsol": -0.03}, "initial-state_part_in_r²SCAN_eV": -0.23, "final-state_part_in_r²SCAN_eV": 0.17}], "in_r²SCAN": {"bader_charge_without_and_with_the_hole_e": [-1.62, -0.9], "correction_for_the_hole's_images_already_included_eV": 2.32}}], "agreement_of_the_functionals": {"shifts_whose_sign_they_agree_on": 4, "shifts_whose_sign_they_disagree_on": 0, "other_shifts_within_0.1_eV_of_zero_in_one_or_more": 1, "their_mean_span": "0.06 eV, or 11% of the shifts' mean size"}, "clean_face's_top_atoms'_binding_energies_in_r²SCAN_eV": ["O bonded to H and Si, 0.0 Å deep: 537.80", "O bonded to H and Si, 0.4 Å deep: 538.92", "Si bonded to 4 O, 1.7 Å deep: 108.88", "O bonded to 2 Si, 2.8 Å deep: 538.15"], "structure": {"about": "In Å, with z along the outward normal. The atoms with lines are numbered, and the rest of the species and the slab's nearest atoms follow.", "cell_ang": [[12.048, 0.0, 0.0], [-0.184, 12.041, 0.0], [0.0, 0.0, 23.0]], "atoms": ["Si1 0.00 0.00 0.00", "O2 -0.91 1.34 -0.27", "O3 -0.02 -0.98 -1.31", "H 1.38 0.47 0.22", "H -0.53 -0.78 1.14", "H -1.88 1.21 -0.40", "Si -0.90 -1.14 -2.65", "H -0.10 2.76 -0.90", "O -3.55 1.01 -0.99", "H -3.66 1.99 -1.16", "O -0.64 -2.64 -3.23", "O -0.54 0.04 -3.69", "O -2.48 -0.96 -2.33", "O 0.50 3.47 -1.19", "Si -3.76 0.06 -2.27", "O -3.66 3.54 -1.36"]}, "run_times": ["the ground state of a slab in VASP, in PBEsol and then r²SCAN and then HSE06, with its answer to a field (105 atoms): 1,037 s on 16 vCPUs (AMD EPYC).", "a core hole of a slab in VASP, in PBEsol and then r²SCAN and then HSE06, 3 runs (105 atoms): 466 to 582 s each on 16 vCPUs (AMD EPYC)."]}